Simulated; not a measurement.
{"formula": "Li8TaNb7O24", "space_group": "R3", "property": "phonon spectrum", "method": {"name": "harmonic phonons by finite displacements in r²SCAN", "program": "The DFT code for the forces and phonopy 4.13 for the interpolation, with our own scripts for the force constants and sums", "known_error": "In our tests of r²SCAN on insulators without moments, the highest optical frequency at Γ, without any longitudinal shift, was typically 1.3% from the measured one (91 crystals) and the entropy at 298 K 1.2% (62), with nine in ten within about 6 and 4%, but one soft polar mode was 30% too low."}, "notes": ["The force constants are from frozen waves at 4 distinct wavevectors, on a superlattice that is at least 15 Å across.", "The LO–TO splitting is from Born charges and ε∞ found by perturbation theory with r²SCAN.", "The sums over the modes are given whether or not the crystal survives to each temperature, and leave out anharmonicity and thermal expansion.", "But for a few atoms, the crystal's cell is nearly 4 copies of a smaller one.", "The smaller cell's bands and phonon branches are folded into this one's zone, so a gap may be direct, or a state or mode lie at Γ, only by that folding.", "An instability between the calculated wavevectors could be missed, as could a weak one to a uniform strain.", "The Debye temperature is that of a Debye spectrum with the same mean frequency, and can lie far from the usual one, which rests on the sound waves.", "The dispersion's lines are in the reciprocal axes of the conventional cell, and run from Γ up to the wave that doubles the primitive cell. A point with * is interpolated, which is least sure for the lowest branches, and can make a real mode imaginary. At ζ = 0 the longitudinal modes have their shift for that direction. Only the lowest and the highest modes are listed, and … stands for the rest.", "Wavevectors q are in the reciprocal axes of the conventional cell.", "The values leave out spin–orbit coupling.", "The remaining notes are on the crystal's structure and ground state.", "In a wide-gap oxide of Ti, V, Nb, Ta, Mo or W, the gap in r²SCAN is typically 0 to 15% below the measured edge of absorption, by our tests."], "structure": {"cell": {"a": 10.274, "c": 13.874}, "sites": [["Li", "3a", 0, 0, 0], ["Li", "3a", 0, 0, 0.4978], ["Li", "9b", 0.0001, 0.4999, 0.4984], ["Li", "9b", 0.1666, 0.8326, 0.3323], ["Ta", "3a", 0, 0, 0.7836], ["Nb", "3a", 0, 0, 0.2802], ["Nb", "9b", 0.0021, 0.5017, 0.281], ["Nb", "9b", 0.1666, 0.8334, 0.1135], ["O", "9b", 0.0222, 0.1717, 0.2171], ["O", "9b", 0.022, 0.3508, 0.7168], ["O", "9b", 0.0225, 0.6721, 0.2174], ["O", "9b", 0.0237, 0.8515, 0.7173], ["O", "9b", 0.1494, 0.4777, 0.217], ["O", "9b", 0.1497, 0.6719, 0.7173], ["O", "9b", 0.1616, 0.0185, 0.8834], ["O", "9b", 0.1615, 0.1445, 0.3839]], "relaxed_in": "r²SCAN", "starting_structure": "an ordered model of a disordered alloy, made by putting other elements into a structure from the Materials Project or the Crystallography Open Database and relaxing it with the learned potential PET-OMat"}, "values": {"has_imaginary_modes": false, "highest_frequency_cm-1": 893, "optical_frequencies_at_gamma_cm-1": [93, 95, 95, 107, 107, 112, 118, 118, 120, 155, 155, 164, 164, 167, 176, 181, 181, 211, 211, 211, 217, 220, 220, 220, 228, 228, 247, 255, 255, 256, 264, 264, 265, 266, 266, 267, 268, 268, 275, 281, 281, 282, 292, 292, 292, 294, 294, 295, 303, 313, 313, 314, 318, 318, 328, 329, 329, 336, 338, 338, 346, 358, 358, 362, 362, 364, 367, 367, 367, 372, 372, 373, 377, 377, 392, 393, 393, 401, 415, 420, 420, 429, 429, 430, 437, 437, 442, 447, 447, 457, 502, 502, 505, 563, 563, 565, 572, 572, 575, 580, 580, 587, 597, 597, 626, 667, 667, 692, 692, 703, 855, 855, 856, 872, 872, 872, 893], "frequencies_at_zone_boundary_cm-1": {"q = (1/2, 0, 1/2)": [71, 72, 79, 80, 108, 109, 117, 118, 128, 148, 149, 151, 152, 154, 159, 161, 177, 181, 185, 188, 191, 191, 203, 208, 216, 217, 224, 226, 237, 238, 239, 240, 254, 257, 262, 264, 265, 267, 267, 268, 280, 280, 281, 282, 282, 284, 295, 298, 299, 300, 310, 311, 311, 312, 315, 318, 335, 336, 340, 342, 344, 344, 358, 359, 361, 362, 364, 365, 366, 367, 367, 369, 377, 380, 384, 385, 388, 390, 390, 394, 408, 409, 411, 412, 419, 421, 423, 427, 449, 454, 459, 460, 462, 464, 472, 475, 567, 569, 575, 577, 579, 579, 600, 605, 631, 633, 660, 662, 664, 671, 683, 687, 855, 860, 863, 865, 865, 868, 881, 885], "q = (0, 1/2, 1)": [86, 103, 104, 107, 111, 120, 123, 131, 136, 143, 149, 158, 161, 162, 167, 170, 172, 175, 182, 183, 186, 188, 193, 195, 225, 227, 232, 232, 234, 236, 238, 240, 249, 250, 250, 251, 259, 261, 262, 265, 272, 273, 281, 283, 294, 296, 298, 300, 303, 305, 319, 321, 322, 324, 330, 331, 334, 337, 339, 340, 349, 350, 358, 359, 360, 360, 365, 366, 368, 370, 371, 372, 372, 375, 377, 380, 383, 385, 389, 390, 396, 399, 413, 415, 415, 417, 420, 421, 439, 442, 451, 454, 458, 459, 460, 461, 570, 581, 583, 587, 617, 622, 630, 633, 636, 642, 651, 656, 662, 669, 674, 678, 861, 861, 864, 866, 873, 874, 875, 879], "q = (0, 0, 3/2)": [118, 118, 126, 134, 134, 135, 136, 136, 140, 140, 140, 152, 152, 153, 154, 154, 178, 178, 181, 187, 188, 188, 189, 194, 230, 232, 232, 233, 234, 234, 242, 242, 244, 244, 246, 247, 247, 248, 248, 250, 271, 274, 291, 296, 296, 297, 297, 297, 320, 320, 321, 322, 322, 325, 343, 344, 344, 344, 347, 348, 348, 348, 358, 358, 362, 362, 366, 367, 367, 370, 370, 372, 375, 376, 376, 377, 380, 380, 393, 393, 394, 394, 395, 397, 397, 397, 402, 402, 446, 446, 447, 448, 451, 451, 461, 466, 615, 615, 624, 624, 626, 626, 627, 627, 627, 630, 657, 660, 660, 666, 666, 666, 867, 867, 868, 870, 870, 870, 872, 878]}, "dispersion_cm-1": {"(ζ, 0, 0)": {"ζ = 0": [0, 0, 0, 93, 95, 96, 107, 107, 112, 119, 119, 119, 155, 164, 164, 167, 176, 181, 181, 199, "…", 856, 863, 872, 872, 872, 893], "ζ = 3/4*": [87, 92, 97, 106, 115, 122, 125, 128, 138, 143, 148, 155, 161, 163, 165, "…", 867, 869, 872, 879, 884], "ζ = 3/2": [86, 103, 104, 107, 111, 120, 123, 131, 136, 143, 149, 158, 161, 162, 167, "…", 866, 873, 874, 875, 879]}, "(ζ, ζ, 0)": {"ζ = 0": [0, 0, 0, 93, 95, 96, 107, 107, 112, 119, 119, 119, 155, 164, 164, 167, 176, 181, 181, 199, "…", 856, 863, 872, 872, 872, 893], "ζ = 1/3*": [79, 89, 94, 103, 105, 112, 113, 117, 124, 136, 148, 148, 161, 165, 168, "…", 863, 872, 875, 876, 885], "ζ = 1/2": [86, 103, 104, 107, 111, 120, 123, 131, 136, 143, 149, 158, 161, 162, 167, "…", 866, 873, 874, 875, 879]}, "(0, 0, ζ)": {"ζ = 0": [0, 0, 0, 93, 95, 95, 107, 107, 112, 118, 118, 120, 155, 155, 164, 164, 167, 176, 181, 181, 211, 211, 211, 217, "…", 855, 855, 856, 872, 872, 872, 893], "ζ = 3/4*": [61, 62, 106, 108, 113, 117, 121, 122, 130, 133, 141, 142, 162, 163, 165, "…", 862, 872, 873, 874, 890], "ζ = 3/2": [118, 118, 126, 134, 134, 135, 136, 136, 140, 140, 140, 152, 152, 153, 154, 154, 178, 178, 181, 187, 188, 188, 189, "…", 868, 870, 871, 871, 872, 878]}}, "density_of_states": {"bin_width_cm-1": 50, "percent_of_modes": [0, 2, 7, 9, 8, 13, 12, 15, 8, 5, 0, 4, 5, 4, 0, 0, 0, 7]}, "mean_frequency_cm-1": 375, "mean_frequency_by_element_cm-1": {"Li": 331, "Ta": 173, "Nb": 250, "O": 434}, "debye_temperature_of_the_mean_frequency_K": 719, "widest_gap_cm-1": 149, "branch_groups": [{"branches": 96, "range_cm-1": [0, 505], "kinetic_energy_percent": {"O": 52, "Li": 25, "Nb": 20}}, {"branches": 16, "range_cm-1": [563, 703], "kinetic_energy_percent": {"O": 89}}, {"branches": 8, "range_cm-1": [852, 893], "kinetic_energy_percent": {"O": 93}}], "zero_point_energy_meV_per_atom": 69.7, "vibrational_free_energy_meV_per_atom": {"50 K": 70, "100 K": 69, "200 K": 61, "298 K": 47, "600 K": -32, "1000 K": -193}, "vibrational_entropy_J_per_K_mol_atoms": {"50 K": 0.6, "100 K": 3.3, "200 K": 10.6, "298 K": 17.4, "600 K": 32.2, "1000 K": 44.3}, "isochoric_heat_capacity_J_per_K_mol_atoms": {"50 K": 1.7, "100 K": 6.6, "200 K": 14.7, "298 K": 18.8, "600 K": 23.0, "1000 K": 24.2}, "isochoric_specific_heat_at_298_K_J_per_g_K": 0.593, "mean_on_site_force_constant_N_per_m": {"Li": 48, "Ta": 519, "Nb": 509, "O": 218}, "rms_displacement_along_one_axis_at_298_K_Å": {"Li": 0.121, "Ta": 0.06, "Nb": 0.061, "O": 0.08}, "rms_displacement_along_one_axis_at_0_K_Å": {"Li": 0.089, "Ta": 0.028, "Nb": 0.032, "O": 0.056}, "rms_displacement_by_axis_at_298_K_Å": {"Li": {"c": 0.133, "perpendicular to c": 0.114}, "Ta": {"c": 0.056, "perpendicular to c": 0.061}, "Nb": {"c": 0.058, "perpendicular to c": 0.063}, "O": {"c": 0.081, "perpendicular to c": 0.08}}}, "ground_state": {"method": "r²SCAN", "program": "dft", "energy_above_hull_meV_per_atom": 0, "magnetic_order": "none"}, "notes_on_the_results": {"notes": ["The optical frequencies at Γ are without the shift of the longitudinal modes, which takes none above the highest.", "The zone's boundary is listed only where a wave doubles the cell. The softest mode there has 41% of its kinetic energy on Ta, 39% on Nb and 18% on O. Ta moves furthest."]}, "run_times": {"this_property": ["r²SCAN single point (40 atoms, 32 k-points): 30 s on 4 vCPUs (AMD EPYC).", "r²SCAN single point, 360 runs: from 11 s (40 atoms, 32 k-points) to 34 s (80 atoms, 16 k-points) on 16 vCPUs (AMD EPYC), summing to 2.5 h.", "r²SCAN DFPT permittivity and Born charges with their ground state (40 atoms, 3×3×3 k-mesh, further k-points of its own for the field's response): 30 s on 16 vCPUs (AMD EPYC).", "phonopy, phonon spectrum and thermal properties from given force constants (40 atoms): 24 s on 4 vCPUs (Intel Xeon).", "phonopy, phonon density of states from given force constants (40 atoms): 5 s on 4 vCPUs (Intel Xeon).", "phonopy, phonon dispersion from given force constants (40 atoms): 3 s on 4 vCPUs (Intel Xeon).", "Together these used 41 vCPU-hours."]}}